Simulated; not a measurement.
{"formula": "CaLa6Mg5", "space_group": "Cmmm", "property": "Bader charges", "method": {"name": "r²SCAN, with Bader's analysis of the density", "program": "our DFT code", "known_error": "In our tests on over 100 crystals, our DFT code's and VASP's mean charges of an element differed by 0.01 e in the median, and by about 0.3 e at most, in perchlorates, where our DFT code's match a calculation with all the electrons."}, "notes": ["Sites are numbered by element in the order of the structure's list, and are given only where an element's atoms differ by 0.05 e or more.", "A Bader charge is not an oxidation state: in a salt it's usually smaller, and in an alloy it also counts how the atoms share the space.", "Our own script averages the atoms' charges, and gives any maximum of the density on a bond between two like atoms of a non-metal or metalloid to those atoms.", "Electrons between the atoms, as in an electride, count as an atom's unless the density has a maximum there."], "values": {"mean_charges_e": {"Ca": 0.93, "La": 0.54, "Mg": -0.83}, "charges_of_unlike_sites_e": {"La1": 0.43, "La2": 0.59, "Mg1": -0.88, "Mg2": -0.95, "Mg3": -0.68}, "mean_basin_volumes_Å3": {"Ca": 19.6, "La": 34.6, "Mg": 33.0}}, "structure": {"cell": {"a": 5.686, "b": 17.119, "c": 8.056}, "sites": [["Ca", "2a", 0, 0, 0], ["La", "4l", 0, 0.5, 0.2657], ["La", "8n", 0, 0.1719, 0.2587], ["Mg", "2d", 0, 0, 0.5], ["Mg", "4i", 0, 0.3388, 0], ["Mg", "4j", 0, 0.3351, 0.5]], "relaxed_in": "r²SCAN", "starting_structure": "a calculated one from the Alexandria database"}, "ground_state": {"method": "r²SCAN", "program": "our DFT code", "energy_above_hull_meV_per_atom": 26, "magnetic_order": "none"}, "run_times": {"this_property": ["Our DFT code, r²SCAN single point with Bader charges (12 atoms, 216 k-points): 15 s on 16 vCPUs (AMD EPYC)."]}}